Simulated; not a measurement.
{"formula": "Cs2Te3", "space_group": "Cmc2_1", "property": "piezoelectric response", "method": {"name": "r²SCAN+rVV10, from the Berry phases and stresses of strained cells, the Born charges and the vibrations at Γ, at 0 K, with the response to a field in r²SCAN", "program": "dft", "known_error": "In our tests of r²SCAN on three crystals like wurtzite, d₃₃ was 2 to 20% from the measured one, and a soft crystal's coefficients, or those whose electrons' and atoms' parts largely cancel, can be much further off."}, "notes": ["The coefficients are the independent ones of one domain, in Voigt's notation, with x along a and y in the plane of a and b. e is for a held strain, and d for a free crystal. Both change sign in the inverted crystal.", "The values leave out spin–orbit coupling.", "The remaining notes are on the crystal's structure and ground state.", "Without spin–orbit coupling, a narrow gap in r²SCAN+rVV10 of a compound of Sb, Te, Hg or Tl can be too wide as well as too narrow."], "structure": {"cell": {"a": 8.581, "b": 12.132, "c": 8.567}, "sites": [["Cs", "4a", 0, 0.0802, 0], ["Cs", "4a", 0, 0.4095, 0.2168], ["Te", "4a", 0, 0.2808, 0.6539], ["Te", "8b", 0.2495, 0.3326, 0.8516]], "relaxed_in": "r²SCAN+rVV10", "starting_structure": "a calculated one from the Materials Project"}, "values": {"largest_longitudinal_e_C_per_m2": 0.5, "largest_longitudinal_d_pC_per_N": 20.1, "largest_shear_d_pC_per_N": 31.2, "size_of_hydrostatic_d_pC_per_N": 20.9, "largest_longitudinal_g_mV_m_per_N": 165, "largest_thickness_coupling_k2_percent": 7.7, "largest_shear_thickness_coupling_k2_percent": 7.9, "largest_clamped_film_e31f_C_per_m2": 0.25, "largest_harvesting_figure_GPa": 0.66, "e_C_per_m2": {"e15": 0.35, "e24": -0.03, "e31": 0.37, "e32": 0.14, "e33": 0.34}, "d_pC_per_N": {"d15": 31.2, "d24": -5.3, "d31": 13.1, "d32": -4.6, "d33": 12.4}, "elastic_constants_GPa": {"C11": 24.7, "C12": 11.0, "C13": 7.9, "C22": 22.9, "C23": 8.4, "C33": 22.2, "C44": 6.1, "C55": 11.3, "C66": 9.4}}, "ground_state": {"method": "r²SCAN+rVV10", "program": "dft", "energy_above_hull_meV_per_atom": 0, "magnetic_order": "none"}, "notes_on_the_results": {"notes": ["The longitudinal e is largest in size along (x, y, z) = (0.72, 0.00, 0.70), at +0.50 C/m². Of that, −0.07 comes from the electrons with the atoms held, and +0.57 from the atoms' shifts, to which the vibration at 147 cm⁻¹ (100% Te, by kinetic energy) gives +0.35.", "A plate's most nearly longitudinal thickness vibration has a coupling k² of up to 7.7%, with the plate's normal along (x, y, z) = (0.64, 0.00, 0.77). Along it, the static permittivity with the cell held is 12.4, and the stiffness against stretching is 27 GPa. A shear thickness vibration's k² is up to 7.9%, with the normal along a. Its motion is along (x, y, z) = (0.00, 0.00, 1.00), with an e of 0.35 C/m² in size and a stiffness at zero field of 11.3 GPa. The static permittivity along that normal is 14.4.", "In a film that its substrate holds in the plane, the transverse coefficient e₃₁,f, which is the charge on its faces for a stretch in the plane, is up to 0.25 C/m² in size, with the film's normal along (x, y, z) = (0.00, 0.24, 0.97). With that normal, e₃₁,f is +0.25 C/m² for a stretch along (x, y, z) = (1.00, 0.00, 0.00), against +0.03 for one across that. Of the +0.25, −0.07 comes from the electrons with the atoms held, and +0.32 from the atoms' shifts, to which the vibration at 151 cm⁻¹ (100% Te, by kinetic energy) gives +0.28. The harvesting figure e₃₁,f²/ε is up to 0.66 GPa, with the normal along (x, y, z) = (0.00, 0.48, 0.88), where e₃₁,f is 0.24 C/m² in size and the film's relative permittivity is 10.2.", "In size, the largest longitudinal d is 20.1 pC/N, along (x, y, z) = (0.73, 0.00, 0.68). The largest voltage coefficient g of a plate with electrodes on its faces, which is d over the free crystal's permittivity, both along its normal, is 165 mV m/N, along (x, y, z) = (0.67, 0.00, 0.74). The largest shear coefficient of any cut is 31.2 pC/N in size, with the field along a, and the shear in a plane that contains the field. The hydrostatic coefficient, which is the polarisation that an equal pressure on all sides gives, is 20.9 pC/N in size. For a field along the polar axis, in whichever sense gives the larger result, the least of the three principal strain coefficients is −4.6 pC/N."]}, "run_times": {"this_property": ["r²SCAN+rVV10 finite-difference Γ-point phonons with their ground state (10 atoms, 60 k-points): 8 s on one H100 GPU.", "r²SCAN DFPT permittivity and Born charges with their ground state (10 atoms, 60 k-points, 84-point k-mesh for the density and further k-points of its own for the field's response): 3.6 min on 4 vCPUs (AMD EPYC 9R45).", "r²SCAN+rVV10 single point with Berry-phase polarisation, 6 runs (10 atoms, 6×6×6 k-mesh): 68 s to 1.8 min each on 16 vCPUs (AMD EPYC), summing to 9.3 min.", "r²SCAN+rVV10 single point with Berry-phase polarisation (10 atoms, 6×6×6 k-mesh): 9 s on one H100 GPU.", "Together these used 2.7 vCPU-hours and 17 s of an H100."]}}